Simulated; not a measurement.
{"formula": "Li5MnN4", "space_group": "Pmmn", "property": "band gap", "method": {"name": "HSE06, without phonons or spin–orbit coupling, but for the values that name the coupling", "program": "dft", "known_error": "In our tests on eight compounds of Cr, Fe, Co or Ni without moments, HSE06's gap was always wider than the measured one, by 0.5 to 2.3 eV, about as much as it lay above plain r²SCAN's."}, "values": {"band_gap_eV": 1.97, "gap_type": "direct", "valence_top_at": "Γ", "conduction_bottom_at": "Γ", "least_direct_gap_eV": 1.97, "band_gap_with_spin_orbit_eV": 1.97}, "structure": {"origin_choice": 2, "cell": {"a": 6.339, "b": 6.436, "c": 4.796}, "sites": [["Li", "2a", 0.25, 0.25, 0.1828], ["Li", "8g", 0.0072, 0.5482, 0.2563], ["Mn", "2b", 0.25, 0.75, 0.7801], ["N", "4e", 0.25, 0.53, 0.9736], ["N", "4f", 0.5285, 0.25, 0.4145]], "relaxed_in": "r²SCAN", "starting_structure": "a guess, made by putting other elements into another crystal's structure, and relaxing or resizing it with learned potentials"}, "ground_state": {"method": "r²SCAN", "program": "dft", "energy_above_hull_meV_per_atom": 19, "band_gap_eV": 1.19, "magnetic_order": "none"}, "notes_on_the_results": {"notes": ["Spin–orbit coupling doesn't change the gap in r²SCAN on this structure, and so is taken not to change HSE06's."]}, "run_times": {"this_property": ["HSE06 single point with band energies (20 atoms, 108 k-points, bands at 6 k-points): 33 s on 16 vCPUs (Intel Xeon).", "r²SCAN+SOC single point with band energies (20 atoms, 48 k-points, with a search for the band edges over many further k-points): 20 s on 16 vCPUs (Intel Xeon).", "Together these used 14 vCPU-minutes.", "Of these, the runs added for a study of the band edges with spin–orbit coupling (methods run: r²SCAN+SOC) used 5.3 vCPU-minutes.", "A calculation may also rest on runs that weren't added for it."]}}